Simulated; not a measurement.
{"formula": "K6MgO4", "space_group": "P6_3mc", "property": "Pockels effect", "method": {"name": "r²SCAN perturbation theory for χ⁽²⁾, the Raman tensors, the Born charges and the vibrations at Γ, in a clamped cell at 0 K and at low optical frequency", "program": "The DFT code, with our own scripts for combining those by Veithen, Gonze and Ghosez's formula", "known_error": "In our tests on ten bulk crystals with gaps over 1.5 eV in r²SCAN, a main entry was typically 16% from the measured one and 0.6 to 1.3 times it, but three or four times off against films of AlN and GaN, and other entries were rougher."}, "notes": ["r is in Voigt's notation, with x along a and z along c. Symmetry gives the entries that aren't listed, and all change sign in the inverted crystal.", "Each largest value is over all polarisations of the light and directions of the field. The field's sense, which isn't given, is the one that makes r positive, and its parts' signs follow that.", "A field E changes the refractive index n by −n³rE/2.", "The remaining notes are on the crystal's structure and ground state.", "The gap in r²SCAN is typically 20 to 30% too narrow, by our tests."], "values": {"largest_r_pm_per_V": 1.68, "largest_n3r_pm_per_V": 8.55, "largest_n3r_over_the_permittivity_along_the_field_pm_per_V": 1.03, "of_the_largest_r": {"light_polarised": "along c", "field": "along c", "electrons_part_pm_per_V": 1.05, "ions_part_pm_per_V": 0.63, "clamped_permittivity_along_the_field": 8.31, "vibrations_that_give_most": [{"frequency_cm-1": 149, "part_pm_per_V": 0.76, "kinetic_energy": "90% on K"}, {"frequency_cm-1": 218, "part_pm_per_V": -0.36, "kinetic_energy": "47% on K and 44% on O"}, {"frequency_cm-1": 437, "part_pm_per_V": 0.22, "kinetic_energy": "91% on O"}]}, "r_pm_per_V": {"r33": 1.68, "r13": 0.44, "r51": -0.43}, "electrons_parts_pm_per_V": {"r33": 1.05, "r13": 0.05, "r51": 0.05}, "ions_parts_pm_per_V": {"r33": 0.63, "r13": 0.39, "r51": -0.48}, "refractive_indices_for_light_polarised": {"across c": 1.708, "along c": 1.72}}, "structure": {"cell": {"a": 8.451, "c": 6.571}, "sites": [["K", "6c", 0.1444, 0.8556, 0], ["K", "6c", 0.4645, 0.5355, 0.322], ["Mg", "2b", "1/3", "2/3", 0.717], ["O", "2b", "1/3", "2/3", 0.0219], ["O", "6c", 0.2016, 0.7984, 0.6172]], "relaxed_in": "r²SCAN", "starting_structure": "a calculated one from the Materials Project"}, "ground_state": {"method": "r²SCAN", "program": "dft", "energy_above_hull_meV_per_atom": 0, "magnetic_order": "none"}, "notes_on_the_results": {"notes": ["The electrons' response keeps r²SCAN's own gap, which is about 2.2 eV on its k-mesh, though a mesh can miss the band edges. The cell is clamped, as above its acoustic resonances, so the part that a piezoelectric strain adds is left out.", "The product n³r is largest for about the same light and field as r.", "The ratio of n³r to the clamped permittivity along the field is largest for about the same light and field as r."]}, "run_times": {"this_property": ["r²SCAN DFPT Raman tensors and χ⁽²⁾ with their ground state (22 atoms, 36 k-points, further k-points of its own for the field's response): 91 s on 16 vCPUs (AMD EPYC).", "r²SCAN DFPT Γ-point phonons, permittivity and Born charges with their ground state (22 atoms, 4×4×4 k-mesh, further k-points of its own for the field's response): 73 s on 16 vCPUs (AMD EPYC).", "Together these used 44 vCPU-minutes."]}}